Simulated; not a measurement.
{"formula": "Li4CoAlO6", "space_group": "C2", "property": "band gap", "method": {"name": "HSE06, without phonons or spin–orbit coupling", "program": "dft", "known_error": "In our tests on 44 magnetic insulators of 3d metals, HSE06 missed the measured gap, mostly an edge of absorption, by 0.7 eV on average, and was usually too wide."}, "notes": ["Whether the gap is direct is judged in the zone of the magnetic cell, which is twice as large as the crystal's primitive cell and folds its bands.", "The remaining notes are on the crystal's structure and ground state.", "r²SCAN+U can choose the wrong magnetic order, or give one to a crystal that really has none."], "values": {"band_gap_eV": 2.12, "gap_type": "indirect", "least_direct_gap_eV": 2.16, "sizes_of_the_largest_moments_within_atomic_spheres_μB": {"Co": 1.83}}, "structure": {"cell": {"a": 4.87, "b": 8.443, "c": 4.975, "beta": 109.21}, "sites": [["Li", "2a", 0, 0, 0], ["Li", "2a", 0, 0.3223, 0], ["Li", "2a", 0, 0.6434, 0], ["Li", "2b", 0, 0.1593, 0.5], ["Co", "2b", 0, 0.4913, 0.5], ["Al", "2b", 0, 0.8243, 0.5], ["O", "4c", 0.2138, 0.6567, 0.7262], ["O", "4c", 0.2415, 0.479, 0.2805], ["O", "4c", 0.2477, 0.8405, 0.277]], "relaxed_in": "r²SCAN+U (U = 2.3 eV on Co)", "starting_structure": "a calculated one from the Open Quantum Materials Database"}, "ground_state": {"method": "r²SCAN+U", "program": "dft", "energy_above_hull_meV_per_atom": 35, "band_gap_eV": 1.03, "magnetic_order": "antiferromagnetic"}, "run_times": {"this_property": ["HSE06 single point with band energies (24 atoms, 45 k-points, bands at 11 k-points, spin-polarised): 2.0 min on 16 vCPUs (Intel Xeon)."]}}